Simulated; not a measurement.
{"formula": "BiMn7O12", "space_group": "Im-3", "property": "relaxed structure and formation energy", "method": {"name": "r²SCAN", "program": "dft", "known_error": "On oxides and halides in our tests, it missed measured formation enthalpies by 0.07 eV per atom and volumes by 1% on average. Its competing phases and elements may have used any of our builds. Put on one zero, their energies agreed within 0.13 meV per atom in nine of ten, but about one magnetic run in fifty ended in another state."}, "notes": ["A learned potential took the relaxation's first steps, and DFT finished it. No distortion of lower symmetry was looked for, except any that an order of spins or orbitals brings, so the crystal may be unstable against one.", "The values with spin–orbit coupling rest on a further run, with no atom moved and the spins started along c. All the others leave it out. In our tests on four compounds of Pb, formation energies lay 0.12 eV per atom below measured enthalpies on average without the coupling, and 0.03 below with it.", "The hull is built from a list of measured and predicted phases of these elements, in the same method. Most of those were relaxed by a learned potential and then loosely by DFT, which in a few left the potential's cell as it was.", "In our tests the cohesive energies of 22 transition metals missed by 0.4 eV per atom on average, and a compound carries its elements' errors in proportion.", "Without spin–orbit coupling, which lowers free atoms of Tl, Pb, Bi and Po, the cohesive energy is too high.", "The states at the Fermi level are averaged over about 0.1 eV.", "A label such as Mn1 counts that element's sites, in the structure's order.", "Without a U, r²SCAN can turn an insulating oxide or halide with moments into a metal.", "r²SCAN can give a metal moments that are too large, or that the real one lacks, and can choose the wrong order.", "r²SCAN's large moments on Mn made several metals' volumes over 5% too large in our tests."], "caution": "Some of these results are doubtful; see the notes after them.", "structure": {"cell": {"a": 7.443}, "sites": [["Bi", "2a", 0, 0, 0], ["Mn", "6b", 0, 0.5, 0.5], ["Mn", "8c", 0.25, 0.25, 0.25], ["O", "24g", 0, 0.1757, 0.3091]], "relaxed_in": "r²SCAN", "before_relaxation": {"source": "a calculated one from the Materials Project", "space_group": "C2/m", "cell": {"a": 10.7, "b": 7.558, "c": 7.589, "beta": 134.79}, "sites": [["Bi", "2a", 0, 0, 0], ["Mn", "2b", 0, 0.5, 0], ["Mn", "2c", 0, 0, 0.5], ["Mn", "2d", 0, 0.5, 0.5], ["Mn", "4e", 0.25, 0.25, 0], ["Mn", "4f", 0.25, 0.25, 0.5], ["O", "4i", 0.3026, 0, 0.1335], ["O", "4i", 0.3145, 0, 0.4958], ["O", "8j", 0.0053, 0.1754, 0.3143], ["O", "8j", 0.1744, 0.308, 0.1664]]}}, "values": {"formation_energy_eV_per_atom": -1.963, "energy_above_hull_meV_per_atom": 32, "cohesive_energy_eV_per_atom": 4.91, "band_gap_eV": 0.0, "states_at_fermi_level_per_eV_per_atom": 0.16, "unenhanced_sommerfeld_coefficient_mJ_per_K2_per_mol_of_atoms": 0.37, "density_g_per_cm3": 6.33, "volume_Å3_per_atom": 10.31, "magnetic_order": "ferromagnetic", "kind_of_order_is_decided_in_this_method": true, "net_moment_μB_per_formula_unit": 28.0, "formation_energy_with_spin_orbit_eV_per_atom": -1.938, "band_gap_with_spin_orbit_eV": 0.0, "states_at_fermi_level_with_spin_orbit_per_eV_per_atom": 0.16, "dimensions_of_bonding": 3, "is_polar": false, "nearest_neighbours_Å": {"Mn–O": 1.93, "Bi–O": 2.65}, "neighbours": {"Bi": "12 O at 2.65 Å [BiO₁₂ icosahedron]", "Mn1": "4 O at 1.93 Å [MnO₄ square, angles 85 to 95°]", "Mn2": "6 O at 1.99 Å [MnO₆ octahedron]", "O": "3 Mn (1 at 1.93 and 2 at 1.99 Å) and 1 Bi at 2.65 Å"}, "shortest_distances_of_other_pairs_Å": {"Bi–Mn": 3.22, "Mn–Mn": 3.22}, "lowest_mixture_of_other_formulas": [{"formula": "Mn3O4", "space_group": "I4_1/amd", "share_of_atoms": 0.438, "formation_energy_eV_per_atom": -2.083}, {"formula": "BiMn2O5", "space_group": "Pbam", "share_of_atoms": 0.4, "formation_energy_eV_per_atom": -1.869, "structure_is_from": "the Materials Project"}, {"formula": "Mn5O8", "space_group": "C2/m", "share_of_atoms": 0.163, "formation_energy_eV_per_atom": -2.068, "structure_is_from": "the Materials Project"}], "energy_above_that_mixture_meV_per_atom": 32}, "notes_on_the_results": {"notes": ["The crystal's relaxation began in space group C2/m with 20 atoms in the primitive cell, and ended within 0.03 Å of the higher symmetry of space group Im-3.", "Through its 12 O, Bi shares faces with 8 Mn, and edges with 6 Mn. Through its 4 O, Mn1 shares edges with 2 Bi, and corners with 8 Mn (Mn–O–Mn 111°). Through its 6 O, Mn2 shares faces with 2 Bi, and corners with 12 Mn (Mn–O–Mn 111 to 138°).", "The formation energy is relative to rhombohedral Bi, antiferromagnetic δ-Mn (lower in r²SCAN than its usual form) and O₂ molecules.", "Another structure of this formula, one from the Materials Project in space group Cm, lies 2 meV per atom below the crystal, which counts as a tie, and has nearly the same volume.", "The relaxed crystal is itself among the listed phases, one from the Materials Project, and the Materials Project or the COD lists a sample in that entry's space group, which needn't be the relaxed crystal's."]}, "run_times": {"relaxation_and_ground_state": ["r²SCAN single point (20 atoms, 45 k-points, spin-polarised): 33 s on 4 vCPUs (Intel Xeon Platinum 8488C).", "r²SCAN single point, 12 runs (spin-polarised): from 9 s (20 atoms, 5×5×5 k-mesh, light settings) to 36 s (40 atoms, 90 k-points, light settings) on 16 vCPUs (AMD EPYC), summing to 3.7 min.", "r²SCAN relaxation, 2 runs (20 atoms, spin-polarised): 5 s (500 k-points, 4 steps) and 5 s (192 k-points, 8 steps) on one H100 GPU.", "r²SCAN relaxation (20 atoms, 192 k-points, spin-polarised, 8 steps): 44 s on 16 vCPUs (AMD EPYC).", "r²SCAN single point with band energies, 2 runs (20 atoms, 500 k-points, spin-polarised): 38 s (bands at 14 k-points) and 87 s (bands at 282 k-points) on 16 vCPUs (AMD EPYC).", "r²SCAN single point with density of states (20 atoms, 100 k-points, 800-point k-mesh for the density of states, spin-polarised): 30 s on 16 vCPUs (AMD EPYC).", "r²SCAN+SOC single point with density of states (20 atoms, 100 k-points, 800-point k-mesh for the density of states): 1.7 min on 16 vCPUs (AMD EPYC).", "Together these used 2.4 vCPU-hours and 10 s of an H100."]}}